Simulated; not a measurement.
{"material": "amorphous Ge₃₃Sb₂₄Se₂₄S₁₉", "family": "selector and phase-change alloys", "design": {"base": "Ge", "second": "Sb", "second_percent": 24, "third": "S", "third_percent": 19, "fourth": "Se", "fourth_percent": 24}, "nominal_atomic_percent": {"Ge": 33.0, "S": 19.0, "Sb": 24.0, "Se": 24.0}, "method": "A learned potential (a NEP) cooled 6 melts of about 100 atoms (starting temperature 1200 K) at 0.7 K/ps, under 0.3 GPa, and another, PET-MAD, annealed them. r²SCAN+rVV10 then relaxed each glass's atoms and volume at 0 K. The melts were cooled under a load, which was chosen to bring six trial glasses near their measured densities. So fast a quench leaves more disorder than a real glass has, and the composition may really crystallise or unmix. VASP then calculated the cells in r²SCAN+rVV10 at one k-point, without spin. A cell counts as relaxed if no force is over 0.15 eV/Å. A learned potential proposes how the ions follow a strain or a field, and directions in which it slides are pinned. That can leave one cell's modulus a fifth too high. The moduli are Voigt's averages, an upper bound. Neighbours are counted within 0.4 Å of the sum of their covalent radii but not across four-membered rings, and their means are over the atoms. The mean bond length averages each kind of bond's median. The formation energy is from the elements' crystals and molecules, whose runs had their own cutoff and k-meshes, with no correction. The electrons' responses are plain r²SCAN's. The spectrum is of independent electrons on a finer mesh, with the empty bands raised by HSE06's shift. Tauc's line is fitted where α is 100,000 to 400,000 per cm. The index is at 1550 nm, from that spectrum alone. The index leaves out the defects' absorption, below the Tauc gap or under 0.25 eV in r²SCAN. A nearly gapless cell's index can be a fifth from the others'.", "check_against_measurements": {"summary": "Against measurements on chalcogenide films and glasses, this method's mean error, and its root-mean-square error in a change, were: density 3% low and 4% (32 cases, and 1 with no value); Young's modulus 14% low and 20% (32 cases); index 7% high and 11% (18 cases); dielectric constant κ 4% high and 24% (8 cases, and 2 with no value); Tauc gap 22% low and 29% (27 cases). Over amorphous materials of all sorts, they were 1% high and 2% for 50 bond lengths, and 1% high and 13% for 53 coordination numbers. Between like materials the Tauc gap did no better than predicting no change. There were too few cases to judge dielectric constant κ. No formation energy or thermal conductivity was compared.", "properties": {"density": {"bar": "met", "least_change_taken_as_resolved": "10%"}, "Young's modulus": {"bar": "missed, with an error in a change of 20%, against a bar of 13% and 44% for predicting no change", "least_change_taken_as_resolved": "22%"}, "refractive index": {"bar": "missed, with an error in a change of 11%, against a bar of 3.5% and 22% for predicting no change", "least_change_taken_as_resolved": "13%"}, "mean bond length": {"bar": "missed, with an error in a change of 2.7% among films, against a bar of 2% and 22% for predicting no change", "least_change_taken_as_resolved": "4%"}, "mean coordination number": {"bar": "missed, with an error in a change of 13% (15% among films), against a bar of 10% and 69% for predicting no change", "least_change_taken_as_resolved": "17%"}}, "failed": {"Tauc gap, between like materials": "an error in a change of 29%, against a bar of 9% and 24% for predicting no change"}}, "remarks": ["Tauc's line is fitted to the cells' mean r²SCAN spectrum of independent electrons, raised by that much, where α is 100,000 to 400,000 cm⁻¹."], "density_g_per_cm3": {"mean": 4.719, "standard_error": 0.02, "cells": 6}, "youngs_modulus_gpa": {"mean": 31.137, "standard_error": 0.981, "cells": 6}, "refractive_index": {"mean": 3.957, "standard_error": 0.05, "cells": 4}, "static_dielectric_constant": {"mean": 22.312, "standard_error": 0.554, "cells": 3}, "tauc_gap_ev": {"mean": 0.654, "standard_error": 0.069, "cells": 4}, "mean_coordination": {"mean": 2.943, "standard_error": 0.006, "cells": 6}, "mean_bond_length_angstrom": {"mean": 2.523, "standard_error": 0.002, "cells": 6}, "formation_energy_ev_per_atom": {"mean": -0.098, "standard_error": 0.004, "cells": 6}, "reuss_lower_bound_on_youngs_modulus_gpa": 29.341, "neighbours": {"Ge": {"Ge": {"number": 0.879, "median_distance_angstrom": 2.502}, "S": {"number": 0.975, "median_distance_angstrom": 2.278}, "Sb": {"number": 0.712, "median_distance_angstrom": 2.704}, "Se": {"number": 1.207, "median_distance_angstrom": 2.42}}, "S": {"Ge": {"number": 1.693, "median_distance_angstrom": 2.278}, "Sb": {"number": 0.491, "median_distance_angstrom": 2.517}}, "Sb": {"Ge": {"number": 0.979, "median_distance_angstrom": 2.704}, "S": {"number": 0.389, "median_distance_angstrom": 2.517}, "Sb": {"number": 1.292, "median_distance_angstrom": 2.946}, "Se": {"number": 0.514, "median_distance_angstrom": 2.652}}, "Se": {"Ge": {"number": 1.66, "median_distance_angstrom": 2.42}, "Sb": {"number": 0.514, "median_distance_angstrom": 2.652}}}, "spectrum": {"note": "Near and below the gap it includes the defect states that so fast a quench leaves.", "photon_energy_ev": [0.2, 0.7, 1.2, 1.7, 2.2, 2.7, 3.2, 3.7], "epsilon_2": [0.0, 0.775, 5.462, 7.674, 9.464, 11.12, 12.039, 12.245]}, "notes_on_the_results": {"remarks": ["Cell 3 gave no response to a field. Its ε∞ was very uneven or far too large, as a level in the gap can make it, and is left out.", "HSE06's highest filled and lowest empty levels at Γ, which may be a defect's, lie 0.93, 1.18, 0.60, 0.88 eV apart in the cells. It puts the six levels on each side of the gap 0.33 eV further apart, on average, than r²SCAN does.", "The cells' own indices are 3.881, 3.987, 4.096, 3.875, and those cells' mean density is 4.742 g/cm³.", "These cells' mean spectrum absorbs at the index's wavelength (α is about 20,000 cm⁻¹), so that figure is the real part."]}, "run_times": ["melt and quench on a learned NEP in LAMMPS, and an anneal on PET-MAD-S 1.6, 6 runs (100 atoms): 1,005 to 1,150 s each on 4 vCPUs (AMD EPYC).", "r²SCAN+rVV10 relaxation in VASP, 6 runs (100 atoms): 469 to 4,656 s each on 16 vCPUs (AMD EPYC).", "r²SCAN response to a field in VASP, 4 runs (100 atoms): 1,561 to 2,474 s each on 16 vCPUs (AMD EPYC, Intel Xeon).", "r²SCAN+rVV10 force constants in VASP, 4 runs (100 atoms): 539 to 1,041 s each on 16 vCPUs (AMD EPYC).", "r²SCAN+rVV10 elastic constants in VASP, 6 runs (100 atoms): 729 to 1,023 s each on 16 vCPUs (AMD EPYC, Intel Xeon).", "HSE06 levels in VASP, 4 runs (100 atoms): 172 to 240 s each on 16 vCPUs (AMD EPYC).", "r²SCAN optical spectrum in VASP, 4 runs (100 atoms): 357 to 687 s each on 16 vCPUs (AMD EPYC, Intel Xeon)."]}